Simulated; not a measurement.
{"formula": "Sc6MoBi2", "space_group": "P-62m", "property": "relaxed structure and formation energy", "method": {"name": "r²SCAN", "program": "our DFT code", "known_error": "On compounds other than oxides and halides in our tests, it missed measured formation enthalpies by 0.06 eV per atom and volumes by 1.6% on average. Its competing phases and elements may have used one too. Put on one zero, their energies agreed within 0.13 meV per atom in nine of ten, but about one magnetic run in fifty ended in another state."}, "notes": ["A learned potential took the relaxation's first steps, and DFT finished it. No distortion of lower symmetry was looked for, except any that an order of spins or orbitals brings, so the crystal may be unstable against one.", "The values with spin–orbit coupling rest on a further run, with no atom moved. All the others leave it out. In our tests on six compounds, our DFT code and VASP differed by 0.01 eV per atom on average in the coupling's effect on the formation energy.", "The hull is built from a list of measured and predicted phases of these elements, in the same method. Most of those were relaxed by a learned potential and then loosely by DFT, which in a few left the potential's cell as it was.", "In our tests the cohesive energies of 22 transition metals missed by 0.4 eV per atom on average, and a compound carries its elements' errors in proportion.", "Without spin–orbit coupling, which lowers free atoms of Tl, Pb, Bi and Po, the cohesive energy is too high.", "The states at the Fermi level are averaged over about 0.1 eV.", "A label such as Sc1 counts that element's sites, in the structure's order.", "Our list of phases has no other structure of this formula, so none was compared."], "values": {"formation_energy_eV_per_atom": -0.46, "energy_above_hull_meV_per_atom": 0, "cohesive_energy_eV_per_atom": 4.28, "band_gap_eV": 0.0, "states_at_fermi_level_per_eV_per_atom": 0.37, "unenhanced_sommerfeld_coefficient_mJ_per_K2_per_mol_of_atoms": 0.88, "density_g_per_cm3": 6.1, "volume_Å3_per_atom": 23.69, "magnetic_order": "none", "formation_energy_with_spin_orbit_eV_per_atom": -0.441, "band_gap_with_spin_orbit_eV": 0.0, "states_at_fermi_level_with_spin_orbit_per_eV_per_atom": 0.39, "dimensions_of_bonding": 3, "is_polar": false, "nearest_neighbours_Å": {"Sc–Mo": 2.74, "Sc–Bi": 3.04}, "neighbours": {"Sc1": "1 Mo at 3.02 Å, 4 Bi at 3.15 Å and 6 Sc (4 at 3.35 and 2 at 3.56 Å)", "Sc2": "2 Mo at 2.74 Å (98° apart), 2 Bi at 3.04 Å and 8 Sc (2 at 3.13, 4 at 3.35 and 2 at 3.56 Å)", "Mo": "9 Sc (6 at 2.74 and 3 at 3.02 Å) [tricapped trigonal prism]", "Bi": "9 Sc (3 at 3.04 and 6 at 3.15 Å)"}, "lowest_mixture_of_other_formulas": [{"formula": "Sc2Bi", "space_group": "P4/nmm", "share_of_atoms": 0.667, "formation_energy_eV_per_atom": -0.66, "structure_is_by_analogy": true}, {"formula": "Sc", "share_of_atoms": 0.222}, {"formula": "Mo", "share_of_atoms": 0.111}], "energy_above_that_mixture_meV_per_atom": -20}, "structure": {"cell": {"a": 7.731, "c": 4.12}, "sites": [["Sc", "3f", 0.3913, 0, 0], ["Sc", "3g", 0.7663, 0, 0.5], ["Mo", "1a", 0, 0, 0], ["Bi", "2d", "1/3", "2/3", 0.5]], "relaxed_in": "r²SCAN", "before_relaxation": {"source": "a guess, made by putting other elements into another crystal's structure, and relaxing or resizing it with learned potentials", "space_group": "P-62m", "cell": {"a": 7.736, "c": 4.138}, "sites": [["Sc", "3f", 0.3905, 0, 0], ["Sc", "3g", 0.7681, 0, 0.5], ["Mo", "1a", 0, 0, 0], ["Bi", "2d", "1/3", "2/3", 0.5]]}}, "notes_on_the_results": {"notes": ["The formation energy is relative to hcp Sc (ferromagnetic in r²SCAN, unlike the real metal; the moments lower that metal by about 40 meV per Sc atom), bcc Mo and rhombohedral Bi.", "The relaxed crystal is itself among the listed phases, one built by analogy with a form of Lu₆MoSb₂.", "No lower state came from starting with parallel or opposed spins. The first, coarse run had moments, which died in the relaxation."]}, "run_times": {"relaxation_and_ground_state": ["The learned potential PET-MAD, first guess at the structure, which DFT may not use (9 atoms): 8 s on 4 vCPUs (AMD EPYC).", "Our DFT code, r²SCAN single point, 7 runs (9 atoms): from 15 s (250 k-points, light settings) to 46 s (54 k-points, spin-polarised) on 4 vCPUs (AMD EPYC), summing to 3.7 min.", "Our DFT code, r²SCAN single point, 3 runs (18 atoms, spin-polarised, light settings): from 26 s (5×5×5 k-mesh) to 73 s (180 k-points) on 16 vCPUs (AMD EPYC), summing to 2.5 min.", "Our DFT code, r²SCAN relaxation, 2 runs (9 atoms, 225 k-points, spin-polarised, 5 steps): 24 to 25 s each on 16 vCPUs (AMD EPYC).", "Our DFT code, r²SCAN single point with band energies (9 atoms, 250 k-points, bands at 120 k-points): 15 s on 16 vCPUs (AMD EPYC).", "Our DFT code, r²SCAN single point with density of states (9 atoms, 112 k-points, 896-point k-mesh for the density of states): 27 s on 4 vCPUs (AMD EPYC).", "Our DFT code, r²SCAN+SOC single point with density of states (9 atoms, 112 k-points, 896-point k-mesh for the density of states): 36 s on 16 vCPUs (AMD EPYC).", "Together these used 84 vCPU-minutes."]}}